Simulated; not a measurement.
{"material": "Ag(001) on Mo₅Si₃(101) (W₅Si₃ structure)", "family": "metal films on silicides and a germanide", "design": {"metal": "Ag(001)", "substrate": "Mo5Si3(101)"}, "interface": "Ag(001) on Mo₅Si₃(101) (W₅Si₃ structure)", "metal_structure": "fcc", "model": "A clean film on a clean face, at 0 K. It is strained to a common cell with at least six of its atoms to a layer, and never to a smaller one or a multiple of that, even where the two lattices match, so it usually meets the face at many different sites. The work of adhesion is the work to part them, or twice the metal's surface energy if that is less. The contact angle follows from it by the Young–Dupré equation.", "method": "r²SCAN+rVV10 with PAW at 450 eV, in the DFT code. The learned potential PET-MAD searched for the face's reconstruction and the film's placing, and DFT relaxed the lowest that it found, with the ceramic's lower half held and the film's outer layers rigid. There is no dipole correction. Each material's crystal and surface energy, and an insulator's band edges, were calculated once beforehand, and aren't among this design's timed runs.", "check_against_measurements": {"summary": "No measurement of wetting was found for these crystals, so the values are unchecked. On insulating oxides and halides, the same method's changes were 0.73 J/m² off, against 0.84 for predicting none.", "properties": {}}, "warnings": ["To fit the cell, the film is strained by over 7% in one direction, far more than a thick film would hold. The work to part is that strained film's, while the metal's surface energy, which sets the contact angle and caps the work of adhesion, is the unstrained one."], "work_of_adhesion_J_per_m2": 2.41, "work_to_part_J_per_m2": 2.41, "work_to_part_before_sides_relax_J_per_m2": 2.65, "work_to_part_by_PET_MAD_J_per_m2": 1.92, "given_back_as_sides_relax_J_per_m2": {"film": 0.17, "ceramic": 0.06}, "contact_angle_degrees": 30, "metal_surface_energy_J_per_m2": 1.29, "ceramic_surface_energy_mean_of_both_faces_J_per_m2": 2.74, "first_layer_above_highest_ceramic_atom_angstrom": 2.0, "first_layer_to_nearest_ceramic_atom": {"Ag–Mo": {"least_angstrom": 2.59, "mean_angstrom": 2.92, "film_atoms": 13, "film_atoms_near_the_least": 6, "near_means_within_angstrom": 0.35}, "Ag–Si": {"least_angstrom": 2.52, "mean_angstrom": 2.93, "film_atoms": 13, "film_atoms_near_the_least": 8, "near_means_within_angstrom": 0.35}}, "in_the_top_angstrom_of_a_cell_of_the_bare_face": "4 Mo and 3 Si", "area_angstrom2": 103.9, "film_principal_strains": [0.0389, -0.0735], "angle_as_laid_between_film_shortest_in_plane_bond_and_face_shortest_repeat_degrees": 11.0, "k_mesh": [3, 3, 1], "crystals": ["Mo₅Si₃ is indexed in I4/mcm, with a = 9.626 Å, c = 4.884 Å, as DFT relaxed it. It started from the Crystallography Open Database's entry 1537674, which PET-MAD relaxed first."], "structure_relaxed_by_PET_MAD": {"cell_angstrom": [[6.407, 7.184, 0.0], [-8.056, 7.184, 0.0], [0.0, 0.0, 26.86]], "elements": ["Mo", "Mo", "Si", "Si", "Mo", "Mo", "Mo", "Mo", "Si", "Si", "Mo", "Mo", "Si", "Si", "Mo", "Mo", "Mo", "Mo", "Si", "Si", "Mo", "Mo", "Mo", "Mo", "Si", "Si", "Mo", "Mo", "Si", "Si", "Mo", "Mo", "Mo", "Mo", "Si", "Si", "Mo", "Mo", "Mo", "Mo", "Si", "Si", "Mo", "Mo", "Si", "Si", "Mo", "Mo", "Mo", "Mo", "Si", "Si", "Mo", "Mo", "Mo", "Mo", "Si", "Si", "Mo", "Mo", "Si", "Si", "Mo", "Mo", "Ag", "Ag", "Ag", "Ag", "Ag", "Ag", "Ag", "Ag", "Ag", "Ag", "Ag", "Ag", "Ag", "Ag", "Ag", "Ag", "Ag", "Ag", "Ag", "Ag", "Ag", "Ag", "Ag", "Ag", "Ag", "Ag", "Ag", "Ag", "Ag", "Ag", "Ag", "Ag", "Ag", "Ag", "Ag", "Ag", "Ag", "Ag", "Ag", "Ag", "Ag", "Ag", "Ag", "Ag", "Ag", "Ag", "Ag", "Ag", "Ag", "Ag", "Ag", "Ag"], "positions_angstrom": [[0.215, 2.797, 5.5], [-0.61, 9.981, 5.5], [3.582, 5.387, 5.701], [-3.649, 5.387, 5.701], [5.658, 6.907, 6.023], [-1.574, 6.907, 6.023], [1.06, 5.315, 5.846], [0.235, 12.499, 5.846], [-2.97, 9.068, 5.702], [4.262, 9.068, 5.702], [-5.254, 10.18, 6.24], [1.978, 10.18, 6.24], [-6.472, 7.928, 6.118], [0.76, 7.928, 6.118], [-2.393, 11.458, 6.687], [-1.568, 4.274, 6.687], [-4.236, 7.41, 7.247], [2.996, 7.41, 7.247], [0.738, 3.684, 7.829], [-0.086, 10.868, 7.829], [-1.333, 8.668, 7.934], [-0.509, 1.484, 7.934], [0.332, 6.184, 8.036], [-6.899, 6.184, 8.036], [-3.673, 9.754, 8.097], [-2.848, 2.569, 8.097], [2.993, 4.809, 8.265], [-4.238, 4.809, 8.265], [4.981, 6.298, 8.513], [-2.25, 6.298, 8.513], [-6.049, 8.956, 8.852], [1.182, 8.956, 8.852], [-2.175, 11.304, 9.491], [-1.361, 4.133, 9.514], [2.064, 6.803, 9.926], [-5.126, 6.791, 9.899], [-3.14, 8.312, 10.137], [4.088, 8.29, 10.112], [-0.502, 6.915, 10.368], [-1.319, 14.094, 10.286], [-4.548, 10.507, 10.285], [2.692, 10.504, 10.29], [1.187, 4.425, 10.413], [0.375, 11.608, 10.383], [-0.07, 2.228, 10.554], [-0.88, 9.412, 10.584], [4.045, 5.696, 11.047], [-3.136, 5.711, 11.089], [-5.836, 8.808, 11.66], [1.394, 8.829, 11.715], [-1.8, 12.314, 12.073], [-0.932, 5.174, 12.258], [-2.988, 10.094, 12.208], [-2.145, 2.893, 12.205], [-1.27, 7.832, 12.621], [-0.382, 0.501, 12.532], [2.774, 3.992, 12.652], [-4.39, 4.086, 12.636], [1.402, 6.127, 12.484], [-5.904, 6.147, 12.434], [-3.82, 7.647, 12.688], [3.466, 7.651, 12.661], [0.35, 3.045, 12.942], [-0.383, 10.445, 12.929], [9.303, 14.162, 15.06], [4.895, 10.78, 15.058], [2.267, 9.742, 14.752], [6.512, 13.955, 14.994], [3.817, 13.332, 14.733], [1.232, 12.416, 15.02], [-1.469, 12.692, 14.716], [5.872, 16.661, 15.347], [3.182, 16.054, 14.949], [0.241, 15.39, 14.657], [5.474, 8.082, 15.132], [2.448, 18.735, 14.864], [7.755, 11.398, 15.141], [4.805, 6.146, 17.104], [6.668, 9.564, 17.149], [3.883, 8.951, 17.206], [8.523, 12.779, 17.321], [5.778, 12.296, 17.205], [3.07, 11.676, 17.092], [0.334, 11.18, 17.292], [7.619, 15.521, 17.176], [4.81, 14.951, 17.204], [2.122, 14.371, 17.025], [-0.572, 13.968, 17.108], [4.02, 17.821, 17.127], [1.341, 17.105, 17.044], [9.405, 14.458, 19.323], [4.842, 10.589, 19.323], [2.125, 10.037, 19.323], [6.687, 13.905, 19.323], [3.969, 13.352, 19.323], [1.251, 12.8, 19.323], [-1.467, 12.247, 19.323], [5.814, 16.668, 19.323], [3.096, 16.116, 19.323], [0.378, 15.563, 19.323], [5.716, 7.826, 19.323], [2.222, 18.879, 19.323], [7.56, 11.142, 19.323], [4.794, 6.168, 21.36], [6.638, 9.484, 21.36], [3.92, 8.931, 21.36], [8.483, 12.8, 21.36], [5.765, 12.247, 21.36], [3.047, 11.695, 21.36], [0.329, 11.142, 21.36], [7.609, 15.563, 21.36], [4.891, 15.01, 21.36], [2.174, 14.458, 21.36], [-0.544, 13.905, 21.36], [4.018, 17.774, 21.36], [1.3, 17.221, 21.36]]}, "structure_relaxed_by_DFT": {"cell_angstrom": [[6.407, 7.184, 0.0], [-8.056, 7.184, 0.0], [0.0, 0.0, 26.86]], "elements": ["Mo", "Mo", "Si", "Si", "Mo", "Mo", "Mo", "Mo", "Si", "Si", "Mo", "Mo", "Si", "Si", "Mo", "Mo", "Mo", "Mo", "Si", "Si", "Mo", "Mo", "Mo", "Mo", "Si", "Si", "Mo", "Mo", "Si", "Si", "Mo", "Mo", "Mo", "Mo", "Si", "Si", "Mo", "Mo", "Mo", "Mo", "Si", "Si", "Mo", "Mo", "Si", "Si", "Mo", "Mo", "Mo", "Mo", "Si", "Si", "Mo", "Mo", "Mo", "Mo", "Si", "Si", "Mo", "Mo", "Si", "Si", "Mo", "Mo", "Ag", "Ag", "Ag", "Ag", "Ag", "Ag", "Ag", "Ag", "Ag", "Ag", "Ag", "Ag", "Ag", "Ag", "Ag", "Ag", "Ag", "Ag", "Ag", "Ag", "Ag", "Ag", "Ag", "Ag", "Ag", "Ag", "Ag", "Ag", "Ag", "Ag", "Ag", "Ag", "Ag", "Ag", "Ag", "Ag", "Ag", "Ag", "Ag", "Ag", "Ag", "Ag", "Ag", "Ag", "Ag", "Ag", "Ag", "Ag", "Ag", "Ag", "Ag", "Ag"], "positions_angstrom": [[0.215, 2.797, 5.5], [-0.61, 9.981, 5.5], [3.582, 5.387, 5.701], [-3.649, 5.387, 5.701], [5.658, 6.907, 6.023], [-1.574, 6.907, 6.023], [1.06, 5.315, 5.846], [0.235, 12.499, 5.846], [-2.97, 9.068, 5.702], [4.262, 9.068, 5.702], [-5.254, 10.18, 6.24], [1.978, 10.18, 6.24], [-6.472, 7.928, 6.118], [0.76, 7.928, 6.118], [-2.393, 11.458, 6.687], [-1.568, 4.274, 6.687], [-4.236, 7.41, 7.247], [2.996, 7.41, 7.247], [0.738, 3.684, 7.829], [-0.086, 10.868, 7.829], [-1.333, 8.668, 7.934], [-0.509, 1.484, 7.934], [0.332, 6.184, 8.036], [-6.899, 6.184, 8.036], [-3.673, 9.754, 8.097], [-2.848, 2.569, 8.097], [2.993, 4.809, 8.265], [-4.238, 4.809, 8.265], [4.981, 6.298, 8.513], [-2.25, 6.298, 8.513], [-6.049, 8.956, 8.852], [1.182, 8.956, 8.852], [-2.182, 11.307, 9.499], [-1.369, 4.127, 9.522], [2.032, 6.782, 9.892], [-5.162, 6.778, 9.873], [-3.168, 8.275, 10.128], [4.046, 8.254, 10.1], [-0.508, 6.892, 10.375], [-1.33, 14.076, 10.29], [-4.568, 10.494, 10.274], [2.681, 10.492, 10.29], [1.154, 4.384, 10.406], [0.353, 11.584, 10.383], [-0.111, 2.201, 10.535], [-0.919, 9.394, 10.568], [4.017, 5.675, 11.068], [-3.161, 5.693, 11.096], [-5.847, 8.776, 11.643], [1.376, 8.813, 11.693], [-1.795, 12.325, 12.089], [-0.945, 5.188, 12.272], [-3.015, 10.122, 12.173], [-2.169, 2.918, 12.223], [-1.239, 7.86, 12.658], [-0.408, 0.523, 12.518], [2.739, 3.956, 12.645], [-4.436, 4.065, 12.619], [1.402, 6.142, 12.438], [-5.879, 6.196, 12.395], [-3.794, 7.672, 12.705], [3.463, 7.664, 12.663], [0.329, 3.076, 12.898], [-0.418, 10.413, 12.902], [9.295, 14.149, 15.013], [4.867, 10.785, 15.008], [2.251, 9.706, 14.679], [6.519, 13.864, 14.948], [3.81, 13.368, 14.687], [1.236, 12.409, 14.954], [-1.457, 12.739, 14.651], [5.881, 16.583, 15.286], [3.169, 16.094, 14.909], [0.196, 15.442, 14.604], [5.446, 8.097, 15.105], [2.477, 18.77, 14.805], [7.774, 11.328, 15.109], [4.805, 6.155, 17.036], [6.685, 9.541, 17.079], [3.864, 8.983, 17.134], [8.516, 12.78, 17.235], [5.774, 12.266, 17.143], [3.055, 11.693, 17.024], [0.332, 11.158, 17.186], [7.622, 15.503, 17.103], [4.805, 14.925, 17.13], [2.111, 14.382, 16.943], [-0.568, 13.947, 17.031], [4.026, 17.825, 17.039], [1.359, 17.116, 16.992], [9.402, 14.456, 19.208], [4.84, 10.588, 19.208], [2.122, 10.035, 19.208], [6.684, 13.904, 19.208], [3.967, 13.351, 19.208], [1.249, 12.798, 19.208], [-1.469, 12.246, 19.208], [5.811, 16.667, 19.208], [3.093, 16.114, 19.208], [0.375, 15.562, 19.208], [5.713, 7.825, 19.208], [2.22, 18.877, 19.208], [7.558, 11.14, 19.208], [4.791, 6.167, 21.246], [6.636, 9.482, 21.246], [3.918, 8.93, 21.246], [8.48, 12.798, 21.246], [5.762, 12.246, 21.246], [3.044, 11.693, 21.246], [0.326, 11.14, 21.246], [7.607, 15.562, 21.246], [4.889, 15.009, 21.246], [2.171, 14.456, 21.246], [-0.547, 13.904, 21.246], [4.016, 17.772, 21.246], [1.298, 17.219, 21.246]]}, "run_times": ["search of a film's placings with PET-MAD (116 atoms): 78 s on 16 vCPUs (AMD EPYC).", "r²SCAN+rVV10 relaxation of a slab, 5 runs (52 to 116 atoms): 60 to 640 s each on 16 vCPUs (AMD EPYC, Intel Xeon)."]}